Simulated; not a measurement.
{"formula": "HoRhSn", "space_group": "P-62m", "property": "orbital make-up of the electronic states", "method": {"name": "r²SCAN, with Löwdin's projections of the states", "program": "our DFT code", "known_error": "In our tests on 61 crystals, our DFT code and VASP agreed within 0.05 eV on a centre and 1 point on a share nine times in ten, but another choice of orbitals often changes a share by 10 to 60% of itself, and typically moves a centre by 0.1 eV, or by 0.3 for an early metal's d and 0.7 for a metal's p."}, "notes": ["Our DFT code projects the states on free atoms' orbitals, made orthogonal by Löwdin's method, and our own script averages over energy, so counts and shares are approximate.", "A shell's centre is the mean energy of the middle 80% of its filled states, over all its element's atoms, and its marks are the means around their 10% and 90% points. Its count includes its share of the bonds, so a formally empty shell has one too.", "Energies are from the Fermi level, and states are counted down to −12 eV, or −17 for Ho 5d, Sn 5s and Sn 5p. A shell may have gaps between its marks, so its centre is a mean and needn't be a level. Weight in a distant band can pull a mark far out, and the centre too.", "Densities of states are of both spins, and are converged to about 5%, except beside narrow peaks and in dips. Those at the Fermi level are averaged over about 0.1 eV, so beside a steep edge they take in its tail.", "The rest of the states lies in shells that aren't named, such as most elements' outer s, or in no orbital, as between the atoms. Most metals' empty p shells aren't projected on, so their neighbours' counts and shares take in part of that weight.", "The d shell of Ho is wide enough to take in part of the neighbours' states, so its weight in the filled states and at the Fermi level can be too high.", "These states are calculated without spin–orbit coupling, which would split Sn 5p.", "The remaining notes are on the crystal's structure and ground state.", "Ho is calculated as trivalent, with its 4f electrons held in the core, so their moment and levels are left out. Its PAW file is pslibrary's, regenerated with an added f projector that was set by agreement with VASP.", "The ground state's values with spin–orbit coupling are our DFT code's without it, plus the changes that VASP finds in r²SCAN, since our DFT code can't add it with our PAW files that hold 4f electrons in the core."], "caution": "The crystal's structure or ground state is in some doubt; see the notes after the results.", "structure": {"cell": {"a": 7.555, "c": 3.746}, "sites": [["Ho", "3f", 0.4046, 0, 0], ["Rh", "1a", 0, 0, 0], ["Rh", "2d", "1/3", "2/3", 0.5], ["Sn", "3g", 0.7359, 0, 0.5]], "relaxed_in": "r²SCAN", "starting_structure": "a measured one from the Crystallography Open Database"}, "values": {"filled_shells": {"Ho 5d": {"electrons_per_atom": 2.1, "centre_eV": -2.41, "lower_mark_eV": -6.2, "upper_mark_eV": -0.4}, "Rh 4d": {"electrons_per_atom": 8.4, "centre_eV": -2.3, "lower_mark_eV": -3.7, "upper_mark_eV": -1.0}, "Sn 5s": {"electrons_per_atom": 1.3, "centre_eV": -7.81, "lower_mark_eV": -9.2, "upper_mark_eV": -4.0}, "Sn 5p": {"electrons_per_atom": 2.8, "centre_eV": -2.83, "lower_mark_eV": -5.1, "upper_mark_eV": -0.4}}, "states_at_the_fermi_level_per_eV_per_atom": 0.54, "mean_states_per_eV_per_atom_in_ranges_from_the_fermi_level": {"−1.5 to 0 eV": 0.7, "−0.3 to 0 eV": 0.72, "0 to 0.3 eV": 0.42, "0 to 1.5 eV": 0.33}, "shares_at_the_fermi_level_percent": {"Sn 5p": 32, "Ho 5d": 31, "Rh 4d": 29, "Sn 5s": 1, "the rest": 7}, "states_at_the_fermi_level_per_eV_per_atom_of_its_element": {"Ho 5d": 0.5, "Rh 4d": 0.48, "Sn 5s": 0.015, "Sn 5p": 0.52}}, "ground_state": {"method": "r²SCAN", "program": "our DFT code", "energy_above_hull_meV_per_atom": 0, "magnetic_order_without_4f_moments": "none"}, "notes_on_the_results": {"notes": ["Within 1.5 eV of the Fermi level the density of states, per eV and atom and averaged over about 0.1 eV, is highest (0.84) at −0.95 eV. Within 1.5 eV of the Fermi level it is lowest (0.25) at +1.15 eV.", "The remaining notes are on the crystal's structure and ground state.", "Learned potentials relaxed some other structures of this formula and put them higher, and DFT didn't calculate them, so one may still be lower."]}, "run_times": {"this_property": ["Our DFT code, r²SCAN single point with density of states (9 atoms, 360 k-points, 1,800-point k-mesh for the density of states): 27 s on 16 vCPUs (AMD EPYC)."]}}